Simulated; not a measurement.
{"formula": "GaTe", "space_group": "P6_3/mmc", "property": "point defect", "of": {"defect": "N on Te's site"}, "method": {"name": "r²SCAN+rVV10 supercell at one k-point, searched from several starting structures in PBEsol, corrected for its size, and set against HSE06's band edges", "program": "VASP 6.6.1, with our DFT code for the band edges and the permittivity, and pydefect 0.10.1 for the correction", "known_error": "Twenty-four acceptors' levels were 0.26 eV from measured ones on average, and mostly too deep; formation energies were 0.5 eV off for Schottky and Frenkel pairs, nearly all in halides, and a like calculation of neutral oxygen vacancies was 0.8 eV off."}, "notes": ["Charges from +1 to −1 were calculated, in a supercell of 56 atoms whose images lie 10.8 Å apart. There, at one mean-value k-point, away from Γ, VASP relaxed six defect structures with PBEsol, and then, with r²SCAN+rVV10, the best at each charge that the defect held. A relaxation stops, often at its first step in the second functional, once it is predicted to gain under 4 meV more in the first or 8 meV in the second, and that gain is counted. One that runs out of steps may have up to 50 meV left. The size correction (after Kumagai and Oba) uses a static permittivity of 7.1 to 11.5 by axis.", "N₂ is taken as no richer than at 1000 K and 1 bar, and all else is at 0 K.", "Only the nearest neighbours are listed, so longer bonds may be left out.", "The remaining notes are on the crystal's structure and ground state.", "Without spin–orbit coupling, a narrow gap in r²SCAN+rVV10 of a compound of Sb, Te, Hg or Tl can be too wide as well as too narrow."], "caution": "Some of these results are doubtful; see the notes after them.", "values": {"host_band_gap_eV": 0.89, "stable_charges": [0, -1], "transition_levels": [{"charges": "0/-1", "above_valence_band_eV": 0.04, "below_conduction_band_eV": 0.86, "kind": "shallow acceptor"}], "formation_energy_with_fermi_level_at_valence_band_top_eV": {"0": 2.29, "-1": 2.32}, "formation_energy_with_fermi_level_in_mid_gap_eV": 1.88, "growth_for_these_energies": {"favours_the_defect": "most", "chemical_potentials_from_elements_at_0_K_eV": {"N": -1.43, "Te": -0.82}, "in_equilibrium_with": ["solid GaN from the Materials Project"]}}, "structure": {"cell": {"a": 4.068, "c": 16.986}, "sites": [["Ga", "4f", "1/3", "2/3", 0.1786], ["Te", "4f", "1/3", "2/3", 0.6044]], "relaxed_in": "r²SCAN+rVV10", "starting_structure": "a calculated one from the Materials Project"}, "ground_state": {"method": "r²SCAN+rVV10", "program": "our DFT code", "energy_above_hull_meV_per_atom": 0, "magnetic_order": "none"}, "notes_on_the_results": {"notes": ["Aligned by the mean electrostatic potential, HSE06's valence-band top lies 0.16 eV below r²SCAN+rVV10's, and its conduction-band bottom 0.25 eV above r²SCAN+rVV10's, whose gap is 0.48 eV with the supercell's settings. These values leave out spin–orbit coupling, which narrows the ground state's gap by 0.09 eV. Unless it is said below, a deep level stays put while those edges move, so its depth changes by that edge's shift.", "The level (0/−1) is shallow: no deeper state of its hole was found by a search that began in PBEsol, and a hydrogen-like model with a calculated band mass of 0.27 free-electron masses binds it by roughly 0.038 eV.", "At a charge of −1, it has 3 Ga at 1.93 Å, where Te had 3 Ga at 2.66 Å, and lies 0.7 Å off the site.", "With the Fermi level at the valence-band top, the formation energy is 3.14 eV at a charge of +1. By these runs that charge is never stable, and in a larger cell the defect may not keep it."]}, "run_times": {"this_property": ["Our DFT code, r²SCAN single point, 2 runs (8 atoms): 8 s (72 k-points) and 10 s (243 k-points) on 4 vCPUs (AMD EPYC).", "Our DFT code, r²SCAN single point with band energies, 4 runs (8 atoms): from 7 s (98 k-points, bands at 4 k-points) to 18 s (128 k-points, bands at 79 k-points) on 4 vCPUs (AMD EPYC), summing to 44 s.", "Our DFT code, HSE06 single point with band energies (8 atoms, 98 k-points, bands at 1 k-point): 41 s on 16 vCPUs (AMD EPYC).", "Our DFT code, r²SCAN DFPT Γ-point phonons, permittivity and Born charges with their ground state (8 atoms, 128 k-points, 432-point k-mesh for the density and further k-points of its own for the field's response): 47 s on 16 vCPUs (AMD EPYC).", "pydefect, finite-size charge corrections, 6 runs: 2 to 3 s each on 4 vCPUs (Intel Xeon), summing to 13 s.", "Its runs, timed or not, include those on the perfect crystal, and any on an element, but not those behind its hull of competing phases."]}}